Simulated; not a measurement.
{"property": "core-level binding energies and their shifts (XPS)", "surface": "bare RuAl(110)", "species": "W(CO)6 (hexacarbonyltungsten), after a reaction on the surface. It is split into C4O4W (bonded to the surface's Al and Ru) and 2 × CO (bonded to the surface's Ru). Within the adsorbate 2 W–C bonds opened.", "structure_from": "r²SCAN+rVV10 in our DFT code relaxed it, after a search with a learned potential. That search was for the whole adsorbate and met this product on the way, so other products may lie lower, and the barrier to it wasn't calculated. In that functional it lies at -5.06 eV from the clean slab and the free adsorbate.", "series": ["Core levels of the products of the adsorption of the metal carbonyls on bare RuAl(110), changing the metal", "Core levels of the products of the adsorption of compounds of W on bare RuAl(110), changing the ligands", "Core levels of the products of the adsorption of W(CO)6 on bare silicides and aluminides, changing the compound"], "slab": "The slab was cut from the bulk crystal, with 4 atomic layers. The lowest 2 are held at the bulk's places. Here its cell has 32 Ru, 32 Al, W, 6 C and 6 O in all, on 1.00 nm², which makes 1.00 of the added species per nm².", "definition": "A binding energy is the energy that takes one electron out of that atom's core shell, with the other electrons relaxed and the nuclei held, as in the main line of an X-ray photoelectron spectrum (XPS). It counts from the Fermi level. For a shift from a gas, the clean face's work function is added. A shift is this line less the other, so that a positive one is a higher binding energy. Its initial-state part is the change in the depth of the shell's Kohn–Sham level without a hole, and its final-state part is the rest, which is negative where the hole is better screened. Satellites, multiplets and vibrations are left out.", "method": "Plane-wave PAW DFT in VASP 6.6.1, in r²SCAN, RPBE and PBEsol, all on that one structure, with a cutoff of 450 eV, real-space projectors, Gaussian smearing of 0.15 eV, a Γ-centred 3×3 mesh, and the Coulomb kernel cut off across the vacuum. The PAW files are Ru, Al_GW, W_sv_GW, C and O. Each energy is the difference of two self-consistent total energies, with and without the hole (ΔSCF). The hole is spherical and has no spin, and the rest of the core is frozen. The runs have no spin. The electron goes to the Fermi level. Our own classical correction, for a charge and its mirror image with the calculated dipole, takes out the repulsion of the hole's periodic images. Charges are Bader's, from critic2, and count the hole's own. They're only a rough guide to a shift, since a hole makes its atom's basin swell, and the border between two atoms of one element moves easily. So a species' gain of Bader electrons overstates what the hole draws from the slab, most of all where its atom is bonded to the surface. A bond here is a distance within about 0.4 Å of the sum of two covalent radii.", "scale": "The calculation gives only differences, so each functional is made to match one measured line of each element, which no shift depends on: W 4f7/2 at 31.4 eV from the Fermi level in tungsten (as given by the X-Ray Data Booklet); O 1s at 539.9 eV in H2O gas (as given by Ozaki et al., 2016); C 1s at 290.84 eV in CH4 gas (as given by Wang and Chong, 2025); Ru 3d5/2 at 280 eV from the Fermi level in ruthenium (as given by the X-Ray Data Booklet); Al 2p3/2 at 72.7 eV from the Fermi level in aluminium (as given by Preobrajenski et al., 2021).", "known_errors": "Our lab check was on faces of metals, clean and with atoms or small molecules. r²SCAN missed 19 measured shifts of the substrate's own top atoms by 0.07 eV on average, or 20% of their mean size (RPBE by 0.06 eV and PBEsol by 0.06 eV), and by 0.1 at most, and had the right sign in 15 of the 15 of 0.2 eV or more. It missed 34 binding energies by 0.20 eV on average, or 0.05% (RPBE by 0.26 eV and PBEsol by 0.27 eV), and by 0.7 at most. In a change of those from one species or surface to another it missed by 0.29 eV, or 23% of the changes' mean size. That met our own marks. It had no case like this one, with such a species on this sort of substrate, so these values' errors may be larger. A transition metal's own line in a compound is less sure: r²SCAN missed 6 measured shifts of Ti, Cr, Fe and Co between gases by 0.45 eV on average, or 18% (HSE06 by 0.30 eV). The scale of W, Ru and Al is set in a metallic crystal, and carries over to other materials less well. On such scales r²SCAN's binding energies of gases were off from measurements by -0.1 to +0.1 eV for Sn, -1.2 to -0.3 eV for Ti, -1.1 to -0.3 eV for Cr, +0.3 to +0.4 eV for Fe and +0.2 to +0.9 eV for Co (at most 0.3%), and no other element was tested. A distance between such a line and another element's has that error too, and shifts between like compounds should be surer. On the molecules by which we chose the PAW files, r²SCAN's shifts differed on average from those of all-electron PySCF, whose whole core relaxes, by 0.07 eV for W (1%; 4 molecules; 0.03 eV in the final-state part alone), 0.03 eV for O (2%; 8 molecules; 0.05 eV in the final-state part alone), 0.05 eV for C (1%; 10 molecules; 0.03 eV in the final-state part alone), 0.34 eV for Ru (5%; 3 molecules; 0.07 eV in the final-state part alone) and 0.15 eV for Al (6%; 6 molecules; 0.09 eV in the final-state part alone). In tests on Al, Cu or Ru, a line moved by 0.02 eV on average and 0.07 at most with the holes twice as far apart, at the same coverage (6 holes, in PBEsol); by 0.01 eV on average and 0.02 at most with a finer k-mesh (6 holes, in PBEsol); by 0.04 eV on average and 0.14 at most with a cutoff of 600 eV and exact projectors (6 holes, in r²SCAN). At the top of a tall species the holes' distance moved one by 0.11 eV. No thicker slab of a metal was tested. No shift of a surface species from a free molecule was checked against measurements, and such a one also has the error of the face's vacuum level. The lines are for this coverage, and include the field of the species in the other cells. In three PBEsol tests outside metals, a quarter of the coverage moved a line by 0.14 to 0.37 eV, or 14 to 27% of the species' change to the vacuum level. A line also depends on its structure: bonds 0.02 Å shorter moved one molecule's Hf 4f by 0.22 eV.", "substrate": {"about": "Its own lines are of a hole in a supercell of 128 atoms of the bulk crystal, at the slab's calculated lattice. The scales' crystals have lattices of their own, so even a pure metal's line can differ a little from the one that sets its scale.", "binding_energy_eV": {"Ru 3d5/2": {"r²SCAN": 278.67, "RPBE": 278.71, "PBEsol": 278.68}, "Al 2p3/2": {"r²SCAN": 71.62, "RPBE": 71.71, "PBEsol": 71.67}}, "clean_face's_work_function_eV": {"r²SCAN": 4.75, "RPBE": 4.58, "PBEsol": 4.8}, "work_function_with_the_species_in_r²SCAN_eV": 5.71}, "lines": [{"line": "W 4f7/2", "atom": "W1", "which_is": "W in C4O4W, bonded to 4 C, and to 2 Ru and Al of the surface", "atoms_like_it_with_itself": 1, "bond_lengths_ang": {"C": [1.9, 2.0, 2.04, 2.16], "surface Ru": [2.69, 2.92], "surface Al": [2.75]}, "height_over_the_clean_face's_outermost_heavy_atom_ang": 2.3, "binding_energy_eV": {"r²SCAN": 30.86, "RPBE": 30.89, "PBEsol": 30.87}, "in_r²SCAN": {"bader_charge_without_and_with_the_hole_e": [1.23, 0.79], "species'_gain_of_bader_electrons_with_the_hole": 1.05, "correction_for_the_hole's_images_already_included_eV": -0.01}}, {"line": "O 1s", "atom": "O2", "which_is": "O in C4O4W, bonded to C, and to Ru of the surface", "atoms_like_it_with_itself": 1, "bond_lengths_ang": {"C": [1.22], "surface Ru": [2.27]}, "height_over_the_clean_face's_outermost_heavy_atom_ang": 2.2, "binding_energy_eV": {"r²SCAN": 530.99, "RPBE": 531.02, "PBEsol": 531.17}, "in_r²SCAN": {"bader_charge_without_and_with_the_hole_e": [-1.16, -0.76], "species'_gain_of_bader_electrons_with_the_hole": 0.86, "correction_for_the_hole's_images_already_included_eV": 0.0}}, {"line": "O 1s", "atom": "O3", "which_is": "O in C4O4W, bonded to C, and to Ru of the surface", "atoms_like_it_with_itself": 1, "bond_lengths_ang": {"C": [1.19], "surface Ru": [2.29]}, "height_over_the_clean_face's_outermost_heavy_atom_ang": 2.3, "binding_energy_eV": {"r²SCAN": 531.66, "RPBE": 531.63, "PBEsol": 531.78}, "in_r²SCAN": {"bader_charge_without_and_with_the_hole_e": [-1.19, -0.76], "species'_gain_of_bader_electrons_with_the_hole": 0.79, "correction_for_the_hole's_images_already_included_eV": -0.01}}, {"line": "C 1s", "atom": "C4", "which_is": "C in CO, bonded to O, and to 2 Ru of the surface", "atoms_like_it_with_itself": 1, "bond_lengths_ang": {"O": [1.18], "surface Ru": [1.88, 2.29]}, "height_over_the_clean_face's_outermost_heavy_atom_ang": 1.6, "binding_energy_eV": {"r²SCAN": 285.72, "RPBE": 285.63, "PBEsol": 285.83}, "in_r²SCAN": {"bader_charge_without_and_with_the_hole_e": [0.63, -0.02], "species'_gain_of_bader_electrons_with_the_hole": 1.11, "correction_for_the_hole's_images_already_included_eV": 0.0}}, {"line": "C 1s", "atom": "C5", "which_is": "C in C4O4W, bonded to O and W, and to Ru of the surface", "atoms_like_it_with_itself": 1, "bond_lengths_ang": {"O": [1.22], "W": [2.16], "surface Ru": [1.98]}, "height_over_the_clean_face's_outermost_heavy_atom_ang": 1.8, "binding_energy_eV": {"r²SCAN": 285.11, "RPBE": 285.07, "PBEsol": 285.27}, "in_r²SCAN": {"bader_charge_without_and_with_the_hole_e": [0.49, -0.18], "species'_gain_of_bader_electrons_with_the_hole": 1.05, "correction_for_the_hole's_images_already_included_eV": 0.0}}, {"line": "C 1s", "atom": "C6", "which_is": "C in CO, bonded to O, and to Ru of the surface", "atoms_like_it_with_itself": 1, "bond_lengths_ang": {"O": [1.15], "surface Ru": [1.87]}, "height_over_the_clean_face's_outermost_heavy_atom_ang": 2.0, "binding_energy_eV": {"r²SCAN": 285.6, "RPBE": 285.47, "PBEsol": 285.67}, "in_r²SCAN": {"bader_charge_without_and_with_the_hole_e": [0.89, 0.24], "species'_gain_of_bader_electrons_with_the_hole": 1.1, "correction_for_the_hole's_images_already_included_eV": 0.0}}, {"line": "O 1s", "atom": "O7", "which_is": "O in CO, bonded to C", "atoms_like_it_with_itself": 2, "bond_lengths_ang": {"C": [1.15]}, "height_over_the_clean_face's_outermost_heavy_atom_ang": 3.1, "binding_energy_eV": {"r²SCAN": 531.64, "RPBE": 531.66, "PBEsol": 531.75}, "in_r²SCAN": {"bader_charge_without_and_with_the_hole_e": [-1.14, -0.71], "species'_gain_of_bader_electrons_with_the_hole": 1.01, "range_of_the_like_atoms'_initial-state_shifts_from_this_one_eV": [0.0, 0.12], "correction_for_the_hole's_images_already_included_eV": -0.01}}, {"line": "C 1s", "atom": "C8", "which_is": "C in C4O4W, bonded to O and W", "atoms_like_it_with_itself": 3, "bond_lengths_ang": {"O": [1.19], "W": [1.9]}, "height_over_the_clean_face's_outermost_heavy_atom_ang": 2.4, "binding_energy_eV": {"r²SCAN": 285.16, "RPBE": 285.05, "PBEsol": 285.25}, "in_r²SCAN": {"bader_charge_without_and_with_the_hole_e": [0.56, -0.09], "species'_gain_of_bader_electrons_with_the_hole": 0.87, "correction_for_the_hole's_images_already_included_eV": -0.01}}, {"line": "O 1s", "atom": "O9", "which_is": "O in C4O4W, bonded to C", "atoms_like_it_with_itself": 2, "bond_lengths_ang": {"C": [1.14]}, "height_over_the_clean_face's_outermost_heavy_atom_ang": 5.1, "doubt": "The hole draws much of an electron from the slab, although it lies over 4 Å above the surface. That state may be weak in a spectrum, whose main line would then lie higher.", "binding_energy_eV": {"r²SCAN": 532.01, "RPBE": 531.98, "PBEsol": 532.07}, "in_r²SCAN": {"bader_charge_without_and_with_the_hole_e": [-1.12, -0.72], "species'_gain_of_bader_electrons_with_the_hole": 0.89, "range_of_the_like_atoms'_initial-state_shifts_from_this_one_eV": [0.0, 0.07], "correction_for_the_hole's_images_already_included_eV": -0.05}}, {"line": "Ru 3d5/2", "atom": "Ru10", "which_is": "surface Ru bonded to 6 Al and 4 Ru, and to C and W of the species", "atoms_like_it_with_itself": 2, "bond_lengths_ang": {"Al": [2.57, 2.59, 2.63, 2.63, 2.64, 2.65], "Ru": [2.91, 2.97, 3.0, 3.02], "species C": [1.98], "species W": [2.69]}, "height_over_the_clean_face's_outermost_heavy_atom_ang": 0.1, "binding_energy_eV": {"r²SCAN": 279.16, "RPBE": 279.17, "PBEsol": 279.13}, "shifts": [{"from": "the substrate's own line", "eV": {"r²SCAN": 0.5, "RPBE": 0.47, "PBEsol": 0.45}, "initial-state_part_in_r²SCAN_eV": 0.42, "final-state_part_in_r²SCAN_eV": 0.08}], "in_r²SCAN": {"bader_charge_without_and_with_the_hole_e": [-1.56, -1.48], "range_of_the_like_atoms'_initial-state_shifts_from_this_one_eV": [0.0, 0.22], "correction_for_the_hole's_images_already_included_eV": 0.0}}, {"line": "Al 2p3/2", "atom": "Al11", "which_is": "surface Al bonded to 6 Ru and 4 Al, and to W of the species", "atoms_like_it_with_itself": 1, "bond_lengths_ang": {"Ru": [2.52, 2.54, 2.57, 2.58, 2.59, 2.63], "Al": [2.92, 2.92, 2.99, 3.0], "species W": [2.75]}, "height_over_the_clean_face's_outermost_heavy_atom_ang": -0.1, "binding_energy_eV": {"r²SCAN": 71.8, "RPBE": 71.9, "PBEsol": 71.88}, "shifts": [{"from": "the substrate's own line", "eV": {"r²SCAN": 0.18, "RPBE": 0.19, "PBEsol": 0.21}, "initial-state_part_in_r²SCAN_eV": 0.32, "final-state_part_in_r²SCAN_eV": -0.14}], "in_r²SCAN": {"bader_charge_without_and_with_the_hole_e": [1.82, 0.33], "correction_for_the_hole's_images_already_included_eV": 0.0}}, {"line": "Ru 3d5/2", "atom": "Ru12", "which_is": "surface Ru bonded to 6 Al and 4 Ru, and to O of the species", "atoms_like_it_with_itself": 2, "bond_lengths_ang": {"Al": [2.54, 2.57, 2.57, 2.58, 2.6, 2.65], "Ru": [2.91, 3.03, 3.04, 3.11], "species O": [2.27]}, "height_over_the_clean_face's_outermost_heavy_atom_ang": 0.1, "binding_energy_eV": {"r²SCAN": 278.67, "RPBE": 278.69, "PBEsol": 278.68}, "shifts": [{"from": "the substrate's own line", "eV": {"r²SCAN": 0.01, "RPBE": -0.01, "PBEsol": 0.0}, "initial-state_part_in_r²SCAN_eV": 0.09, "final-state_part_in_r²SCAN_eV": -0.08}], "in_r²SCAN": {"bader_charge_without_and_with_the_hole_e": [-1.51, -1.38], "correction_for_the_hole's_images_already_included_eV": 0.0}}, {"line": "Ru 3d5/2", "atom": "Ru13", "which_is": "surface Ru bonded to 6 Al and 4 Ru, and to C of the species", "atoms_like_it_with_itself": 1, "bond_lengths_ang": {"Al": [2.54, 2.56, 2.57, 2.6, 2.62, 2.64], "Ru": [2.92, 3.0, 3.01, 3.11], "species C": [2.29]}, "height_over_the_clean_face's_outermost_heavy_atom_ang": 0.1, "binding_energy_eV": {"r²SCAN": 278.6, "RPBE": 278.63, "PBEsol": 278.61}, "shifts": [{"from": "the substrate's own line", "eV": {"r²SCAN": -0.07, "RPBE": -0.08, "PBEsol": -0.07}, "initial-state_part_in_r²SCAN_eV": 0.0, "final-state_part_in_r²SCAN_eV": -0.07}], "in_r²SCAN": {"bader_charge_without_and_with_the_hole_e": [-1.6, -1.45], "correction_for_the_hole's_images_already_included_eV": 0.0}}, {"line": "Ru 3d5/2", "atom": "Ru14", "which_is": "surface Ru bonded to 6 Al and 4 Ru, and to C of the species", "atoms_like_it_with_itself": 1, "bond_lengths_ang": {"Al": [2.53, 2.56, 2.57, 2.57, 2.66, 2.67], "Ru": [2.93, 3.02, 3.06, 3.08], "species C": [1.87]}, "height_over_the_clean_face's_outermost_heavy_atom_ang": 0.1, "binding_energy_eV": {"r²SCAN": 279.25, "RPBE": 279.26, "PBEsol": 279.21}, "shifts": [{"from": "the substrate's own line", "eV": {"r²SCAN": 0.59, "RPBE": 0.55, "PBEsol": 0.52}, "initial-state_part_in_r²SCAN_eV": 0.42, "final-state_part_in_r²SCAN_eV": 0.17}], "in_r²SCAN": {"bader_charge_without_and_with_the_hole_e": [-1.58, -1.52], "correction_for_the_hole's_images_already_included_eV": 0.0}}], "agreement_of_the_functionals": {"shifts_whose_sign_they_agree_on": 3, "shifts_whose_sign_they_disagree_on": 0, "other_shifts_within_0.1_eV_of_zero_in_one_or_more": 2, "their_mean_span": "0.04 eV, or 13% of the shifts' mean size"}, "clean_face's_top_atoms'_binding_energies_in_r²SCAN_eV": ["Ru bonded to 6 Al and 4 Ru, 0.0 Å deep: 278.53", "Al bonded to 6 Ru and 4 Al, 0.0 Å deep: 71.71", "Al bonded to 8 Ru and 6 Al, 2.1 Å deep: 71.68", "Ru bonded to 8 Al and 6 Ru, 2.1 Å deep: 278.81"], "structure": {"about": "In Å, with z along the outward normal. The atoms with lines are numbered, and the rest of the species and the slab's nearest atoms follow.", "cell_ang": [[11.907, 0.0, 0.0], [-5.954, 8.42, 0.0], [0.0, 0.0, 22.0]], "atoms": ["W1 0.00 0.00 0.00", "O2 -3.17 -0.70 -0.17", "O3 -1.00 2.92 -0.06", "C4 3.07 -1.04 -0.73", "C5 -2.01 -0.59 -0.53", "C6 -4.15 3.55 -0.39", "O7 -4.14 3.69 0.75", "C8 -0.58 1.81 0.04", "O9 -1.47 -0.46 2.75", "Ru10 -1.14 -0.86 -2.28", "Al11 0.36 1.30 -2.40", "Ru12 -4.05 -0.86 -2.26", "Ru13 4.74 -0.84 -2.28", "Ru14 -4.17 3.32 -2.25", "C 1.59 0.54 1.16", "O 2.40 0.91 1.87", "O 3.81 -1.17 0.18", "C -0.91 -0.30 1.76", "Ru 1.82 -0.82 -2.12", "Ru -1.10 3.42 -2.29", "Ru 1.82 1.26 -4.45", "Al -2.64 1.31 -2.45", "Ru -1.15 1.25 -4.44", "Al -5.62 -2.86 -2.35", "Al 6.30 1.19 -2.32", "Al -2.69 5.40 -2.39", "Al 3.30 -0.85 -4.41", "Al -2.66 -0.86 -4.43", "Al -2.59 -2.98 -2.39", "Al -5.59 5.46 -2.31", "Ru 1.81 3.43 -2.40", "Al 3.28 1.31 -2.39", "Al 6.28 -0.86 -4.40", "Al 0.35 -0.85 -4.47", "Al -5.63 3.35 -4.46", "Al -2.63 3.36 -4.43", "Al 0.31 3.37 -4.45", "Ru -7.10 3.33 -2.37", "Ru 4.80 1.24 -4.44", "Ru -1.14 -2.95 -4.44", "Ru 4.79 -2.95 -4.44", "Ru -4.14 1.25 -4.45"]}, "run_times": ["the ground state of a slab in VASP, in PBEsol and then RPBE and then r²SCAN (77 atoms): 1,767 s on 16 vCPUs (AMD EPYC).", "a core hole of a slab in VASP, in PBEsol and then RPBE and then r²SCAN, 14 runs (77 atoms): 866 to 2,271 s each on 16 vCPUs (AMD EPYC, Intel Xeon)."]}